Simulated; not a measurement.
{"formula": "Si3P4", "space_group": "P-43m", "property": "point defect", "of": {"defect": "S on P's site"}, "method": {"name": "DD-RSH-CAM supercell at one k-point, with the atoms held where r²SCAN left them after a search in PBEsol, and corrected for its size", "program": "VASP 6.6.1, with our DFT code for the band gap and the permittivities, and pydefect 0.10.1 for the correction", "known_error": "Seventeen donors' levels were 0.19 eV from measured ones on average, but the six deeper than 0.1 eV were 0.4 off and the worst 1.7."}, "notes": ["Charges from +1 to −1 were calculated, in a supercell of 56 atoms whose images lie 10.2 Å apart. There, at one mean-value k-point, away from Γ, VASP relaxed ten defect structures with PBEsol, and then, with r²SCAN, the best at each charge that the defect held. A relaxation stops, often at its first step in the second functional, once it is predicted to gain under 4 meV more in the first or 8 meV in the second, and that gain is counted. One that runs out of steps may have up to 50 meV left. The size correction (after Kumagai and Oba) uses a static permittivity of 13.1.", "Only the nearest neighbours are listed, so longer bonds may be left out.", "A shallow level's depth isn't the hybrid's own, since the model takes its mass and permittivity from the study in r²SCAN."], "caution": "Some of these results are doubtful; see the notes after them.", "values": {"host_band_gap_eV": 0.92, "stable_charges": [1, 0], "further_charges_may_be_stable": true, "transition_levels": [{"charges": "+1/0", "above_valence_band_eV": 0.88, "below_conduction_band_eV": 0.04, "kind": "shallow donor"}]}, "structure": {"cell": {"a": 5.083}, "sites": [["Si", "3c", 0, 0.5, 0.5], ["P", "4e", 0.2274, 0.2274, 0.2274]], "relaxed_in": "r²SCAN", "starting_structure": "a calculated one from the Alexandria database"}, "ground_state": {"method": "r²SCAN", "program": "our DFT code", "energy_above_hull_meV_per_atom": 31, "magnetic_order": "none"}, "notes_on_the_results": {"notes": ["VASP then ran DD-RSH-CAM on two of the defect's structures and on the perfect cell, with the atoms held. Those are the states that were stable in r²SCAN or might become so, and the hybrid hasn't tested any other charge. The valence-band top is the perfect cell's highest level, moved by r²SCAN's step from its k-point to the true top, and the gap of 0.9 eV is DD-RSH-CAM's by our DFT code. DD-RSH-CAM's share of exact exchange falls from 100% at short range to 9% at long range, which is the inverse of the crystal's electronic permittivity, and is half way between at 0.4 Å.", "As the Fermi level rises through the gap, the defect's charge goes from +1 to 0. (+1/0) is shallow: no deeper state of its electron was found, and a hydrogen-like model with a calculated band mass of 0.54 free-electron masses binds it by roughly 0.043 eV. No negative state was found to be stable in the gap.", "Counting from the valence-band top, the study from r²SCAN's energies, in HSE06's gap of 1.0 eV, has (+1/0) shallow, about 0.043 eV from the conduction-band bottom by a hydrogen-like model.", "At a charge of +1, it has 3 Si at 2.29 Å, where P had 3 Si at 2.27 Å.", "In DD-RSH-CAM some of the charge is in a band at a charge of 0, so that state is left out.", "At a charge of −1 the extra electrons spread widely from each of the search's usual starting structures that settled in PBEsol, whose conduction band lies too low. So four distorted starting structures were relaxed again at a k-point where that band lies 0.56 eV higher. The lowest structure that kept those electrons localised gave no such state back at the usual k-point, with its atoms held. A DX centre isn't ruled out.", "These further numbers aren't settled. A state at a charge of 0 isn't counted, since some of the charge is in a band. If it is counted, then by DD-RSH-CAM's own states, at +1 and 0, (+1/0) lies 0.01 eV below the conduction-band bottom. The energy of so spread an electron depends on the cell. At its one k-point, the perfect crystal's lowest empty level lies 0.39 eV above the conduction-band bottom, and the electron gains up to 0.16 eV by exchange with itself.", "The remaining notes are on the crystal's structure and ground state.", "At its size, the gap in r²SCAN is typically 20 to 40% too narrow, by our tests, and can be under half the real one."]}, "run_times": {"this_property": ["Our DFT code, r²SCAN DFPT permittivity and Born charges with their ground state (7 atoms, 500 k-points, 14×14×14 k-mesh for the density and further k-points of its own for the field's response): 37 s on 4 vCPUs (Intel Xeon 6975P-C).", "Our DFT code, RPA@r²SCAN dielectric matrix at one q-point with its ground state (7 atoms, 4 k-points, 1,178 empty bands, 150 eV screening cutoff): 11 s on 16 vCPUs (AMD EPYC).", "Our DFT code, DD-RSH-CAM single point (7 atoms, 108 k-points): 13 s on 16 vCPUs (Intel Xeon).", "Our DFT code, DD-RSH-CAM's screened stand-in single point with band energies (7 atoms, 108 k-points, bands at 2 k-points): 31 s on 16 vCPUs (AMD EPYC).", "Our DFT code, r²SCAN single point (7 atoms, 5×5×5 k-mesh): 3 s on 4 vCPUs (Intel Xeon 6975P-C).", "Our DFT code, HSE06 single point with band energies (7 atoms, 108 k-points, bands at 2 k-points): 15 s on 16 vCPUs (AMD EPYC).", "Our DFT code, r²SCAN single point with band energies (7 atoms, 128 k-points, bands at 4 k-points): 4 s on 4 vCPUs (AMD EPYC).", "Our DFT code, r²SCAN DFPT Γ-point phonons, permittivity and Born charges with their ground state (7 atoms, 500 k-points, 14×14×14 k-mesh for the density and further k-points of its own for the field's response): 45 s on 16 vCPUs (AMD EPYC).", "pydefect, finite-size charge corrections, 11 runs: 2 s each on 4 vCPUs (AMD EPYC), summing to 22 s.", "Its runs, timed or not, include those on the perfect crystal, and the semilocal search for the defect's structures."]}}